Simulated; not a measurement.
{"formula": "Ti5Ge3", "space_group": "P6_3/mcm", "property": "barrier to an atom's migration", "of": {"atom": "Ti", "mechanism": "interstitial", "path": "the easiest"}, "method": {"name": "r²SCAN in a supercell, on paths from nudged elastic bands in the learned potential PET-OMat", "program": "The DFT code, with UPET 0.3.1 and ASE 3.30 for the paths"}, "notes": ["The barrier is the least energy, above the lowest form of one isolated interstitial, at which the hops that were found join into an endless path. The energy to make the interstitial, its binding to other defects, and zero-point motion are left out.", "The potential's own figures, the hops' lengths and the size corrections come from structures that the learned potential PET-OMat relaxed and DFT didn't. The potential was trained on PBE.", "Each energy has its own size correction, for the strain between the defect and its periodic copies, which the potential finds in a cell of 288 atoms.", "DFT starts each form from the potential's structure, and can relax it into another, so two forms with one energy in DFT may have become the same.", "Within one search, any second potential only recalculates the energies, with no atom moved, and its figures aren't given here.", "The search follows a limited number of forms and hops, and can miss a lower path.", "Fixed settings of the search for hops, unless a run says otherwise: BFGS relaxes the defect's forms to 0.015 eV/Å or for 150 steps, whichever comes first. Each hop is first relaxed halfway along, in up to 5 of the roomiest ways past the atoms in between. Only hops that may bear on a barrier, and a few more, get a band, by one of those ways. Another way gets one only if its middle lies below that band's top, so a lower way can be missed. A band starts with 5 to 9 images between its ends, and has springs of 1 eV/Å² and the improved tangent. FIRE moves it to 0.3 eV/Å or for 25 steps, and then, with its top image climbing and looser limits for the others, to 0.04 eV/Å or for 80 steps. A band that passes a resting place is split there. A top image that hasn't settled is then moved on its own, by BFGS. A hop is given up if its ends relax to other places, if over 0.12 eV/Å is left on its top image, or if an atom jumps over 2.2 Å between images. In a larger cell BFGS relaxes each form and saddle to 0.01 eV/Å or for 110 steps, with a saddle kept from moving along its band. Any band still running 120 minutes into the search is stopped, and so is any relaxation at 180 minutes.", "Fixed settings of DFT's correction of a hop: it takes up to 10 quasi-Newton steps, which start from the potential's force constants and move no atom over 0.2 Å. They end once the next is predicted to change the energy by under 0.02 eV, or 0.06 after the last that is allowed, and that change is added. A saddle whose first forces reach 0.15 eV/Å (rms) is also tested by a step off it, if any step is left."], "caution": "Some of these results are doubtful; see the notes after them.", "structure": {"cell": {"a": 7.55, "c": 5.194}, "sites": [["Ti", "4d", "1/3", "2/3", 0], ["Ti", "6g", 0.251, 0, 0.25], ["Ge", "6g", 0.6109, 0, 0.25]], "relaxed_in": "r²SCAN", "starting_structure": "a measured one from the Crystallography Open Database"}, "values": {"barrier_eV": 0.4, "path_crosses_the_crystal": "along c", "hops_calculated_in_DFT": [{"between": "form B and form A", "length_Å": 1.31, "direction": "along c", "saddle_above_the_lowest_form_eV": 0.4}], "energy_above_the_lowest_form_eV": {"form B": 0.0, "form A": 0.02}, "neighbours_of_the_moving_atom": {"at_the_limiting_saddle": "6 Ti at 2.34 to 2.72 Å and 3 Ge at 2.97 Å", "nearest_other_atom_there": "Ge at 3.52 Å", "nearest_Ti_there_had_they_not_moved": "2.01 to 2.69 Å"}, "size_correction_in_the_barrier_eV": 0.01, "by_the_learned_potential_alone": {"barrier_eV": 0.25, "energies_along_the_limiting_hop_without_size_correction_eV": [0.19, 0.26, 0.36, 0.33, 0.2, 0.06, 0.0], "limiting_hop_bows_by_Å": 0.0}}, "ground_state": {"method": "r²SCAN", "program": "dft", "energy_above_hull_meV_per_atom": 0, "magnetic_order": "none"}, "notes_on_the_results": {"notes": ["The supercell has 48 atoms and repeats every 9.2 Å, with the crystal's lattice held. The interstitial is neutral, since the crystal is a metal. PET-MAD was tried first, but didn't reach the saddle of a hop that might decide the barrier.", "As the potential relaxes it, without DFT, the interstitial can rest in several forms. Form A is at (0.00, 0.00, 0.00), with 6 Ti at 2.53 Å and 6 Ge at 3.17 Å. Form B, which is 0.07 eV higher, is at (0.00, 0.00, 0.25), with 3 Ti at 2.26 Å and 3 Ge at 2.86 to 2.91 Å.", "The potential's figures are counted from its own lowest form, which it puts 0.07 eV below the one that is lowest in r²SCAN.", "For the other form, DFT's energy is that of a structure which the potential relaxed and DFT didn't, since DFT's forces on it were already small.", "On the potential's interstitial and saddle, r²SCAN found forces of 0.15 eV/Å (rms). Relaxing them in r²SCAN moved atoms by up to 0.09 Å. That took 1 step for the interstitial and 2 steps for the saddle.", "No barrier is given for all three directions, since the search in the learned potential failed to reach the saddle of a hop that may decide the barrier, and a second search, in PET-OMat, gave no sound path either."]}, "run_times": {"this_property": ["The learned potential PET-MAD, relaxations and nudged elastic bands for an interstitial's hops, then single points of the smaller cell in PET-OMat (49 atoms, at least 16 paths, minima and saddles relaxed again with 289 atoms): 95 min on 16 vCPUs (AMD EPYC).", "The learned potential PET-OMat, relaxations and nudged elastic bands for an interstitial's hops, then single points of the smaller cell in PET-MAD (49 atoms, at least 1 path, minima and saddles relaxed again with 289 atoms): 76 s on 16 vCPUs (Intel Xeon).", "The learned potential PET-OMat, finite-difference Hessian to precondition DFT's steps, 3 runs (49 atoms): 32 to 33 s each on 4 vCPUs (AMD EPYC), summing to 97 s.", "r²SCAN single point, 6 runs (49 atoms, 108 k-points): 25 to 98 s each on 16 vCPUs (AMD EPYC), summing to 6.3 min.", "Together these used 27 vCPU-hours."]}}